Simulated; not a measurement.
{"material": "amorphous SiO₂/largely crystalline HfO₂ with an oxide layer of 75% Ta and 25% Mg", "family": "dipole layers between amorphous silica and largely crystalline hafnia", "design": {"dopant": "Mg", "codopant": "Ta", "share": 75}, "added_cations_1e14_per_cm2": {"Mg": 1.81, "Ta": 5.44}, "method": "Learned potentials made this structure. NEP89 quenched the two films, and PET-MAD relaxed them, and then, with every mass set to 25 u, melted the middle of the stack at 5000 K, held it at 3200 K for 4.5 ps, cooled it to 1400 K in 9 ps and then to 100 K, and relaxed it. r²SCAN at 500 eV (PAW, Γ point, dipole correction) then relaxed it for up to 12 steps, towards 0.12 eV/Å. Atoms tagged 0 stayed where the potentials put them, and those tagged 2 moved as one body. The undoped stacks' and crystalline oxides' values were calculated beforehand in the DFT code, with the same PAW files. A threshold shift is the vacuum step of a blank, which is the same stack with a layer of HfO₂, less this stack's.", "check_against_measurements": "This method missed its check: for six elements, differences between mean shifts were 0.32 V off, where 0.25 was allowed and predicting no change gives 0.44. That supports a large change's direction, and not its size. The other quantities are unchecked.", "limits": "There is no silicon channel, gate metal or fixed charge, and the layer was put at the interface by hand. The potentials have no explicit long-range electrostatics. PET-MAD's energies favour large dipoles more than r²SCAN's do, so it probably exaggerates differences between layers. The slab's free faces can set its gap. The melt's height is fixed by an assumed volume for each oxide, which the added thickness mostly repeats.", "note": "This is one small glass. Its step scatters from glass to glass by 0.6 to 1.2 V, depending on the layer, so only the mean of many is a prediction. A state's shares are as the DFT code divides it among the atoms, and another division would give other shares.", "zero_of_the_shifts": "The blank only adds HfO₂ to HfO₂, which should shift nothing, yet its vacuum step lies 0.26 ± 0.05 V from that of the stack with no layer, for an unknown cause. So the zero of these shifts is unsure by about that much, and those from the blank were mostly more negative than the measured ones. This layer's mean shift is negative from the blank and positive from the stack with no layer, so the calculation doesn't show which way it moves a threshold.", "threshold_shift_of_all_cells_V": {"mean": -0.148, "standard_error": 0.067, "cells": 127, "mean_from_the_stack_with_no_layer": 0.116}, "r2SCAN": {"vacuum_step_hafnia_less_silica_eV": -0.923, "slab_gap_eV": 3.944, "highest_filled_state_shares": {"O": 0.95, "Si": 0.0, "Hf": 0.05, "Ta": 0.0, "Mg": 0.0}, "lowest_empty_state_shares": {"O": 0.4, "Si": 0.0, "Hf": 0.07, "Ta": 0.52, "Mg": 0.0}, "threshold_shift_V": -0.093, "largest_force_left_eV_per_angstrom": 0.112, "dopants": {"Mg": {"effective_coordination_number": 3.96, "oxygen_bond_angstrom": 2.012, "share_of_its_oxygens_on_Si": 0.17, "share_of_its_oxygens_on_Hf": 0.5}, "Ta": {"effective_coordination_number": 5.3, "oxygen_bond_angstrom": 1.96, "share_of_its_oxygens_on_Si": 0.14, "share_of_its_oxygens_on_Hf": 0.76}}, "Si_O_Si_bridges": 45, "oxygens_on_one_Si": 6, "O_O_bonds": 0}, "structure_from_the_learned_potentials": {"cell_angstrom": [10.5, 10.5, 30.0], "elements": "O Si O O O Si Si Si Si O O Si O O O O Si O O O O O O Si O Si O O O O O Si O O O O Si O O Si O O Si O Si Si O O O Si Si Si Si O Si Si O Si O O O Si Si O O O O O O O O O O Hf O O O Hf Hf Hf O O O Hf O O O O Hf Hf Hf Hf O Hf Hf O O O O O Hf Hf O O O Hf Hf Hf O O O O O O O Hf O O O O O O O Hf O O Hf Hf Hf O O Hf O O O O Hf O O O O O O Hf O O O Ta O O Ta O O O Mg Ta Mg O Ta Ta O O O O O O O Ta O", "tags": "1001110111111100000110001101011101111010101110000101000111010000011100012222111221212111111121221122212122212222111211122112121221112211221122121111111111111111111111111", "positions_angstrom": [[4.554, 9.684, 12.283], [4.524, 10.298, 6.155], [1.972, 4.996, 6.701], [3.33, 0.06, 10.144], [1.976, 5.63, 11.028], [3.473, 3.115, 12.787], [3.104, 3.962, 7.272], [0.841, 6.292, 12.0], [5.853, 9.159, 11.479], [0.994, 8.783, 10.341], [7.972, 6.462, 13.987], [0.86, 9.101, 11.935], [3.643, 1.575, 12.394], [7.313, 3.012, 10.751], [4.598, 0.019, 7.793], [3.506, 0.895, 5.492], [0.924, 6.164, 7.167], [7.426, 4.479, 6.548], [9.435, 8.549, 8.865], [0.474, 5.429, 13.317], [7.175, 9.985, 11.889], [1.912, 10.171, 7.097], [0.801, 6.593, 8.736], [9.848, 1.529, 6.5], [1.292, 7.723, 12.71], [7.322, 5.06, 13.608], [3.828, 8.836, 5.931], [8.862, 1.49, 12.318], [4.62, 3.964, 6.604], [2.002, 3.438, 13.372], [4.515, 6.107, 10.57], [0.025, 7.646, 9.68], [3.237, 8.404, 8.45], [6.528, 2.116, 13.22], [4.423, 3.466, 14.036], [4.407, 0.986, 15.261], [3.356, 0.152, 11.775], [7.57, 10.186, 7.749], [8.343, 4.046, 12.86], [2.565, 8.672, 6.975], [9.832, 9.549, 12.266], [9.697, 3.078, 6.906], [7.74, 2.648, 12.287], [6.15, 7.664, 11.939], [5.884, 6.181, 11.427], [2.15, 1.126, 6.375], [9.974, 0.565, 7.813], [9.91, 5.659, 6.783], [6.497, 2.114, 7.136], [3.336, 5.007, 10.338], [7.138, 0.727, 6.565], [8.68, 0.026, 11.67], [8.919, 4.444, 7.254], [8.658, 4.427, 8.873], [4.135, 9.626, 9.078], [7.333, 4.311, 9.778], [5.474, 9.149, 9.887], [1.41, 4.57, 14.37], [6.092, 4.233, 8.751], [1.907, 10.231, 12.356], [2.488, 2.455, 7.271], [8.942, 10.105, 8.631], [6.124, 3.7, 7.207], [1.508, 7.546, 6.493], [8.492, 1.073, 5.72], [7.156, 5.71, 10.551], [8.826, 0.247, 10.083], [10.108, 6.722, 10.989], [3.309, 4.565, 8.737], [6.03, 0.002, 5.619], [0.724, 1.404, 5.643], [3.725, 3.797, 11.331], [3.615, 2.749, 22.69], [5.365, 3.866, 22.971], [0.118, 5.276, 22.489], [5.358, 5.237, 24.44], [6.638, 7.094, 19.51], [7.03, 0.316, 20.453], [7.16, 5.411, 20.443], [7.118, 1.283, 24.081], [7.116, 0.026, 22.499], [9.127, 1.364, 20.57], [1.864, 10.487, 24.453], [5.27, 2.851, 18.946], [7.113, 8.0, 22.682], [6.796, 9.591, 18.874], [1.946, 9.268, 20.787], [1.843, 6.612, 20.461], [8.546, 8.13, 19.217], [3.766, 0.2, 20.319], [0.118, 5.543, 20.322], [3.542, 0.086, 16.822], [3.604, 5.277, 22.49], [0.111, 9.602, 16.573], [8.869, 3.865, 22.974], [8.862, 5.24, 24.441], [2.075, 1.314, 20.467], [9.14, 9.791, 17.987], [8.871, 10.487, 24.451], [5.366, 10.488, 24.454], [5.363, 9.118, 22.981], [3.429, 5.251, 20.371], [3.612, 0.025, 22.497], [2.287, 6.954, 17.522], [0.118, 2.75, 22.692], [3.609, 6.528, 24.075], [1.866, 3.867, 22.978], [0.495, 0.291, 20.218], [0.117, 0.028, 22.493], [0.112, 8.002, 22.685], [5.369, 2.43, 24.5], [1.858, 7.68, 24.504], [8.722, 3.975, 20.829], [4.014, 7.061, 19.516], [5.332, 1.57, 20.622], [3.617, 1.28, 24.081], [7.434, 7.899, 17.242], [4.208, 1.227, 18.445], [10.235, 4.265, 18.848], [1.868, 2.43, 24.508], [5.363, 7.678, 24.503], [8.895, 2.862, 17.132], [5.035, 6.643, 17.053], [7.11, 6.53, 24.07], [7.135, 4.301, 18.712], [7.108, 5.276, 22.485], [7.351, 10.089, 16.876], [8.864, 9.118, 22.977], [0.118, 1.279, 24.081], [2.233, 1.801, 16.81], [0.026, 7.418, 19.034], [8.573, 7.36, 15.626], [7.12, 2.751, 22.687], [8.859, 7.68, 24.502], [2.128, 9.39, 15.986], [1.788, 4.197, 20.869], [1.861, 9.118, 22.978], [3.611, 8.001, 22.691], [5.35, 4.313, 20.743], [5.372, 9.506, 20.921], [1.862, 5.238, 24.451], [8.867, 2.43, 24.508], [8.727, 9.341, 20.782], [0.111, 6.532, 24.074], [5.639, 3.254, 16.832], [2.448, 5.538, 15.171], [7.244, 1.825, 18.941], [7.53, 4.073, 16.816], [5.349, 9.444, 16.78], [3.66, 9.249, 18.617], [5.68, 2.28, 14.958], [0.009, 7.685, 15.862], [10.416, 0.937, 15.784], [3.786, 4.259, 18.628], [1.916, 7.402, 15.601], [2.034, 7.972, 19.074], [3.512, 5.397, 16.971], [0.069, 1.721, 18.601], [0.511, 2.362, 16.749], [5.342, 7.961, 18.254], [0.519, 3.832, 15.523], [5.952, 5.26, 12.762], [7.056, 1.273, 15.847], [8.826, 6.525, 20.58], [1.12, 9.703, 18.448], [8.615, 9.38, 15.469], [8.505, 5.588, 16.652], [9.003, 2.752, 19.273], [6.929, 4.189, 14.957]]}, "structure_after_r2SCAN": {"cell_angstrom": [10.5, 10.5, 30.0], "elements": "O Si O O O Si Si Si Si O O Si O O O O Si O O O O O O Si O Si O O O O O Si O O O O Si O O Si O O Si O Si Si O O O Si Si Si Si O Si Si O Si O O O Si Si O O O O O O O O O O Hf O O O Hf Hf Hf O O O Hf O O O O Hf Hf Hf Hf O Hf Hf O O O O O Hf Hf O O O Hf Hf Hf O O O O O O O Hf O O O O O O O Hf O O Hf Hf Hf O O Hf O O O O Hf O O O O O O Hf O O O Ta O O Ta O O O Mg Ta Mg O Ta Ta O O O O O O O Ta O", "tags": "1001110111111100000110001101011101111010101110000101000111010000011100012222111221212111111121221122212122212222111211122112121221112211221122121111111111111111111111111", "positions_angstrom": [[4.553, 9.722, 12.277], [4.524, 10.298, 6.155], [1.972, 4.996, 6.701], [3.309, 0.05, 10.131], [1.948, 5.671, 11.007], [3.377, 3.132, 12.739], [3.104, 3.962, 7.272], [0.782, 6.288, 11.961], [5.838, 9.161, 11.478], [1.002, 8.763, 10.347], [7.867, 6.452, 13.875], [0.853, 9.09, 11.936], [3.578, 1.6, 12.337], [7.311, 2.999, 10.704], [4.598, 0.019, 7.793], [3.506, 0.895, 5.492], [0.924, 6.164, 7.167], [7.426, 4.479, 6.548], [9.435, 8.549, 8.865], [0.342, 5.401, 13.227], [7.178, 9.953, 11.879], [1.912, 10.171, 7.097], [0.801, 6.593, 8.736], [9.848, 1.529, 6.5], [1.239, 7.7, 12.715], [7.239, 5.037, 13.52], [3.828, 8.836, 5.931], [8.823, 1.481, 12.32], [4.62, 3.964, 6.604], [1.883, 3.424, 13.277], [4.482, 6.138, 10.511], [0.02, 7.65, 9.669], [3.237, 8.404, 8.45], [6.429, 2.123, 13.117], [4.3, 3.502, 13.999], [4.286, 0.969, 15.119], [3.338, 0.158, 11.76], [7.57, 10.186, 7.749], [8.291, 4.03, 12.814], [2.565, 8.672, 6.975], [9.832, 9.552, 12.261], [9.697, 3.078, 6.906], [7.692, 2.63, 12.247], [6.082, 7.659, 11.94], [5.845, 6.191, 11.372], [2.15, 1.126, 6.375], [9.974, 0.565, 7.813], [9.91, 5.659, 6.783], [6.497, 2.114, 7.136], [3.302, 5.037, 10.318], [7.138, 0.727, 6.565], [8.671, 0.019, 11.67], [8.919, 4.444, 7.254], [8.658, 4.427, 8.873], [4.135, 9.626, 9.078], [7.331, 4.32, 9.77], [5.472, 9.156, 9.884], [1.291, 4.559, 14.273], [6.092, 4.233, 8.751], [1.912, 10.198, 12.363], [2.488, 2.455, 7.271], [8.942, 10.105, 8.631], [6.124, 3.7, 7.207], [1.508, 7.546, 6.493], [8.492, 1.073, 5.72], [7.142, 5.733, 10.52], [8.83, 0.241, 10.085], [10.06, 6.734, 10.956], [3.309, 4.565, 8.737], [6.03, 0.002, 5.619], [0.724, 1.404, 5.643], [3.678, 3.828, 11.305], [3.432, 2.726, 22.53], [5.182, 3.843, 22.811], [-0.065, 5.253, 22.329], [5.175, 5.214, 24.28], [6.466, 7.07, 19.368], [6.857, 0.293, 20.296], [6.988, 5.398, 20.299], [6.935, 1.26, 23.92], [6.932, 0.003, 22.339], [8.945, 1.336, 20.427], [1.681, 10.464, 24.292], [5.096, 2.837, 18.804], [6.929, 7.977, 22.522], [6.628, 9.563, 18.735], [1.76, 9.232, 20.624], [1.677, 6.587, 20.298], [8.388, 8.1, 19.065], [3.587, 0.189, 20.168], [-0.046, 5.521, 20.166], [3.39, 0.077, 16.67], [3.42, 5.254, 22.329], [-0.045, 9.615, 16.419], [8.686, 3.842, 22.814], [8.679, 5.217, 24.281], [1.882, 1.274, 20.308], [8.99, 9.79, 17.857], [8.687, 10.464, 24.291], [5.182, 10.465, 24.294], [5.18, 9.095, 22.821], [3.257, 5.233, 20.212], [3.429, 0.002, 22.337], [2.143, 6.965, 17.345], [-0.066, 2.727, 22.532], [3.426, 6.505, 23.915], [1.682, 3.844, 22.818], [0.304, 0.252, 20.058], [-0.066, 0.004, 22.333], [-0.072, 7.978, 22.524], [5.186, 2.407, 24.34], [1.674, 7.657, 24.344], [8.541, 3.949, 20.679], [3.84, 7.06, 19.369], [5.157, 1.558, 20.474], [3.433, 1.258, 23.92], [7.299, 7.9, 17.112], [4.044, 1.215, 18.296], [10.083, 4.23, 18.707], [1.685, 2.407, 24.348], [5.18, 7.654, 24.342], [8.753, 2.864, 17.002], [4.907, 6.646, 16.912], [6.927, 6.507, 23.91], [6.993, 4.256, 18.594], [6.925, 5.253, 22.325], [7.199, 10.086, 16.75], [8.68, 9.095, 22.817], [-0.066, 1.256, 23.921], [2.083, 1.777, 16.667], [-0.14, 7.383, 18.876], [8.443, 7.363, 15.506], [6.936, 2.728, 22.527], [8.676, 7.657, 24.341], [1.968, 9.408, 15.814], [1.621, 4.179, 20.701], [1.678, 9.095, 22.818], [3.428, 7.978, 22.53], [5.174, 4.293, 20.584], [5.186, 9.482, 20.752], [1.679, 5.215, 24.291], [8.683, 2.408, 24.347], [8.551, 9.316, 20.627], [-0.072, 6.509, 23.914], [5.498, 3.25, 16.699], [2.338, 5.553, 15.016], [7.076, 1.78, 18.774], [7.392, 4.075, 16.7], [5.202, 9.442, 16.645], [3.49, 9.239, 18.456], [5.56, 2.268, 14.855], [-0.134, 7.686, 15.725], [10.251, 0.965, 15.657], [3.626, 4.26, 18.463], [1.776, 7.422, 15.423], [1.867, 7.95, 18.909], [3.381, 5.41, 16.805], [-0.101, 1.696, 18.468], [0.371, 2.365, 16.639], [5.177, 7.96, 18.126], [0.402, 3.857, 15.438], [5.874, 5.217, 12.664], [6.94, 1.286, 15.742], [8.655, 6.497, 20.417], [0.966, 9.683, 18.28], [8.463, 9.383, 15.337], [8.345, 5.602, 16.552], [8.831, 2.73, 19.135], [6.812, 4.171, 14.848]]}, "run_times": ["melt and quench of 2 cells with the learned potential PET-MAD, 64 runs (169 atoms): 2,224 to 4,476 s each on 4 vCPUs (AMD EPYC, Intel Xeon).", "r²SCAN relaxation, 128 runs (169 atoms): 119 to 1,225 s each on 16 vCPUs (AMD EPYC, Intel Xeon).", "HSE06 single point, 4 runs (169 atoms): 440 to 830 s each on 16 vCPUs (AMD EPYC, Intel Xeon)."]}